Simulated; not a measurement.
{"formula": "KNiIO6", "space_group": "P312", "property": "electronic permittivity and Born charges", "method": {"name": "HSE06 perturbation theory, with the ions held, on the structure from r²SCAN", "program": "dft", "known_error": "In our tests of HSE06 on 19 crystals without moments, the electronic permittivity was typically 2% from the measured one, and at worst 35% too low."}, "notes": ["The indices and the reflectance, at normal incidence, hold well below the gap and above the vibrations, and the polarisability is by Clausius and Mossotti's relation. A single permittivity is a mean over directions, and the single index and the reflectance follow from the mean electronic permittivity. The principal indices are listed lowest first, and the birefringence is their spread.", "Tensors have x along a and y in the plane of a and b, and a Born tensor is that of the atom at its site's listed position, with a row for each direction of the field.", "The structure's stability wasn't tested in HSE06.", "The values leave out spin–orbit coupling.", "The remaining notes are on the crystal's structure and ground state.", "The gap in r²SCAN is typically 20 to 30% too narrow, by our tests."], "structure": {"cell": {"a": 4.954, "c": 6.076}, "sites": [["K", "1a", 0, 0, 0], ["Ni", "1d", "1/3", "2/3", 0.5], ["I", "1f", "2/3", "1/3", 0.5], ["O", "6l", 0.0028, 0.3769, 0.6733]], "relaxed_in": "r²SCAN", "starting_structure": "a calculated one from the Materials Project"}, "values": {"electronic_permittivity": 3.93, "refractive_index": 1.98, "principal_refractive_indices": [1.561, 2.161, 2.161], "birefringence": 0.6, "reflectance_below_the_gap": 0.108, "electronic_polarisability_Å3_per_formula_unit": 15.2, "electronic_permittivity_tensor": [[4.67, 0, 0], [0, 4.67, 0], [0, 0, 2.44]], "born_charges_e": [{"site": "K", "mean": 1.32, "tensor": [[1.1, 0, 0], [0, 1.1, 0], [0, 0, 1.77]]}, {"site": "Ni", "mean": 2.34, "tensor": [[3.08, 0, 0], [0, 3.08, 0], [0, 0, 0.87]]}, {"site": "I", "mean": 5.15, "tensor": [[6.87, 0, 0], [0, 6.87, 0], [0, 0, 1.69]]}, {"site": "O", "mean": -1.47, "tensor": [[-1.92, -0.57, 0.21], [-1.21, -1.76, 0.35], [0, 0.22, -0.72]]}]}, "ground_state": {"method": "r²SCAN", "program": "dft", "energy_above_hull_meV_per_atom": 0, "magnetic_order": "none"}, "run_times": {"this_property": ["HSE06 single point (9 atoms, 48 k-points): 8 s on 16 vCPUs (AMD EPYC).", "HSE06 DFPT permittivity and Born charges with their ground state (9 atoms, 48 k-points, further k-points of its own for the field's response): 24 s on 16 vCPUs (AMD EPYC).", "Together these used 8.5 vCPU-minutes."]}}